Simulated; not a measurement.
{"formula": "Ca2ZrMoO6", "space_group": "P-1", "property": "orbital make-up of the electronic states", "method": {"name": "r²SCAN+U (U = 2.7 eV on Mo), with Löwdin's projections of the states", "program": "our DFT code", "known_error": "In our tests on eleven compounds of Cr to Ni, VASP's U, which acts on other orbitals than our DFT code's, gave the d states 1 to 9 points more of the valence edge, in one made the lowest empty state another band's, and moved the d states' centre up by up to 0.4 eV and the anion's p down by up to 0.6 in the five where those were compared, while another choice of orbitals often changes a share by 10 to 60% of itself."}, "notes": ["Our DFT code projects the states on free atoms' orbitals, made orthogonal by Löwdin's method, and our own script averages over energy, so counts and shares are approximate.", "A shell's centre is the mean energy of the middle 80% of its filled states, over all its element's atoms, and its marks are the means around their 10% and 90% points. Its count includes its share of the bonds, so a formally empty shell has one too.", "What a shell has below the lowest energy that is counted, as in the 2s bands of N, O and F, is left out, so its count can be short.", "Energies are from the valence-band top, and states are counted down to −12 eV. A shell may have gaps between its marks, so its centre is a mean and needn't be a level. Weight in a distant band can pull a mark far out, and the centre too.", "The U lowers the filled states of the shell that it acts on and raises the empty ones, so these figures depend on its size.", "The shares of the highest filled and the lowest empty state are means over any states that are degenerate with them. Those within 0.3 eV can differ, since a flatter band nearby can outweigh that state.", "The rest of the states lies in shells that aren't named, such as most elements' outer s, or in no orbital, as between the atoms. Most metals' empty p shells aren't projected on, so their neighbours' counts and shares take in part of that weight.", "The empty d shell of Ca is projected on for the shares, and not for the counts.", "The d shell of Ca is wide enough to take in part of the neighbours' states, so its weight in the filled states can be too high.", "The remaining notes are on the crystal's structure and ground state.", "The gap in r²SCAN+U may be too narrow, but a U on Mo or W can also open a gap in a crystal that is really a metal.", "r²SCAN+U can choose the wrong magnetic order, or give one to a crystal that really has none."], "caution": "The crystal's structure or ground state is in some doubt; see the notes after the results.", "structure": {"cell": {"a": 5.569, "b": 5.593, "c": 5.641, "alpha": 60.28, "beta": 60.63, "gamma": 89.71}, "sites": [["Ca", "2i", 0.2547, 0.7566, 0.5182], ["Zr", "1a", 0, 0, 0], ["Mo", "1e", 0.5, 0.5, 0], ["O", "2i", 0.1898, 0.3202, -0.0002], ["O", "2i", 0.2662, 0.7543, 0.0998], ["O", "2i", 0.3068, 0.191, 0.5028]], "relaxed_in": "r²SCAN+U (U = 2.7 eV on Mo)", "starting_structure": "a calculated one from the Alexandria database"}, "values": {"filled_shells": {"Zr 4d": {"electrons_per_atom": 1.9, "centre_eV": -4.51, "lower_mark_eV": -5.8, "upper_mark_eV": -2.5}, "Mo 4d": {"electrons_per_atom": 3.7, "centre_eV": -3.86, "lower_mark_eV": -5.9, "upper_mark_eV": -0.1}, "O 2p": {"electrons_per_atom": 5.1, "centre_eV": -3.54, "lower_mark_eV": -5.5, "upper_mark_eV": -2.1}}, "shares_within_0.3_eV_of_the_valence_band_top_percent": {"Mo 4d": 51, "O 2p": 40, "Zr 4d": 3, "Ca 3d": 2, "the rest": 3}, "shares_within_0.3_eV_of_the_conduction_band_bottom_percent": {"Mo 4d": 70, "Zr 4d": 14, "O 2p": 12, "Ca 3d": 2, "the rest": 2}, "shares_of_the_highest_filled_state_percent": {"Mo 4d": 51, "O 2p": 43, "Ca 3d": 3, "the rest": 3}, "shares_of_the_lowest_empty_state_percent": {"Mo 4d": 72, "Zr 4d": 18, "O 2p": 7, "Ca 3d": 2, "the rest": 1}}, "ground_state": {"method": "r²SCAN+U", "program": "our DFT code", "energy_above_hull_meV_per_atom": 31, "magnetic_order": "antiferromagnetic"}, "notes_on_the_results": {"notes": ["The remaining notes are on the crystal's structure and ground state.", "The electrons with a U may settle in several states, and this is the lowest that a search found in this cell."]}, "run_times": {"this_property": ["Our DFT code, r²SCAN+U single point with density of states, 2 runs (20 atoms, 75 k-points, 700-point k-mesh for the density of states, spin-polarised): 1.9 to 2.2 min each on 16 vCPUs (AMD EPYC).", "Of these, the runs added for the analysis of the shells (methods run: r²SCAN+U) used 36 vCPU-minutes.", "Of these, the runs added for the analysis of the band edges (methods run: r²SCAN+U) used 30 vCPU-minutes.", "A calculation may also rest on runs that weren't added for it."]}}